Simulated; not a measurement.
{"formula": "Mg3Te2Se", "space_group": "Cc", "property": "point defect", "of": {"defect": "Te vacancy", "site": ["Te", "4a", 0.3874, 0.254, 0.6392]}, "method": {"name": "r²SCAN+rVV10 supercell at one k-point, searched from several starting structures in PBEsol, corrected for its size, and set against HSE06's band edges", "program": "VASP 6.6.1, with our DFT code for the band edges and the permittivity, and pydefect 0.10.1 for the correction", "known_error": "Seven anion vacancies' levels were 0.6 eV from measured ones on average; formation energies were 0.5 eV off for Schottky and Frenkel pairs, nearly all in halides, and a like calculation of neutral oxygen vacancies was 0.8 eV off."}, "notes": ["The remaining notes are on the crystal's structure and ground state.", "The gap in r²SCAN+rVV10 is typically 20 to 30% too narrow, by our tests.", "With spin–orbit coupling a gap in r²SCAN+rVV10 is usually too narrow, so it needn't be nearer the real one than the gap without."], "caution": "Some of these results are doubtful; see the notes after them.", "values": {"host_band_gap_eV": 3.2, "stable_charges": [2, 0, -1], "further_charges_may_be_stable": true, "transition_levels": [{"charges": "+2/0", "above_valence_band_eV": 1.63, "below_conduction_band_eV": 1.57}, {"charges": "0/-1", "above_valence_band_eV": 2.94, "below_conduction_band_eV": 0.27}], "formation_energy_with_fermi_level_at_valence_band_top_eV": {"+2": -1.34, "+1": 0.36, "0": 1.92, "-1": 4.86, "-2": 8.4}, "formation_energy_with_fermi_level_in_mid_gap_eV": 1.86, "growth_for_these_energies": {"favours_the_defect": "most", "chemical_potentials_from_elements_at_0_K_eV": {"Te": -2.06}, "in_equilibrium_with": ["the phases into which the crystal would decompose, in its place", "elemental Mg", "solid MgTe from the Materials Project"]}, "opposite_growth": {"chemical_potentials_from_elements_at_0_K_eV": {"Te": -0.09}, "in_equilibrium_with": ["the phases into which the crystal would decompose, in its place", "solid MgTe from the Materials Project", "solid MgTe₂ from the Materials Project"], "adds_to_formation_energy_eV": 1.97}, "unpaired_electrons": {"+2": 0, "0": 0, "-1": 1}, "capture_of_a_carrier": {"charge_before": 1, "captures": "electron", "zero_phonon_line_eV": 1.64, "relaxation_energy_eV": 0.91, "mean_phonon_energy_meV": 18, "huang_rhys_factor": 51.0, "classical_barrier_to_nonradiative_capture_eV": 0.15, "emission_peak_if_radiative_eV": 0.73, "emission_width_at_300_K_eV": 0.52}}, "structure": {"cell": {"a": 7.672, "b": 13.301, "c": 7.658, "beta": 109.33}, "sites": [["Mg", "4a", 0, 0.0735, 0], ["Mg", "4a", 0.0055, 0.239, 0.5225], ["Mg", "4a", 0.0302, 0.416, 0.023], ["Te", "4a", 0.3851, 0.0843, 0.1393], ["Te", "4a", 0.3874, 0.254, 0.6392], ["Se", "4a", 0.3868, 0.4202, 0.1406]], "relaxed_in": "r²SCAN+rVV10", "starting_structure": "a calculated one from the Alexandria database"}, "ground_state": {"method": "r²SCAN+rVV10", "program": "our DFT code", "energy_above_hull_meV_per_atom": 18, "magnetic_order": "none"}, "notes_on_the_results": {"notes": ["Charges from +2 to −4 were calculated, in a supercell of 48 atoms whose images lie 11.7 Å apart. There, at one mean-value k-point, away from Γ, VASP relaxed 22 defect structures with PBEsol, and then, with r²SCAN+rVV10, the best at each charge that the defect held. A relaxation stops, often at its first step in the second functional, once it is predicted to gain under 4 meV more in the first or 8 meV in the second, and that gain is counted. One that runs out of steps may have up to 50 meV left. The size correction (after Kumagai and Oba) uses a static permittivity of 7.1. Of two sites it is on the one that is lowest at a charge of +2, by 0.01 eV in PBEsol. Its other charges were started only there, and on another site its levels may differ.", "Aligned by the mean electrostatic potential, HSE06's valence-band top lies 0.29 eV below r²SCAN+rVV10's, and its conduction-band bottom 0.01 eV below r²SCAN+rVV10's, whose gap is 2.93 eV with the supercell's settings. These values leave out spin–orbit coupling, which narrows the ground state's gap by 0.19 eV. Unless it is said below, a deep level stays put while those edges move, so its depth changes by that edge's shift.", "The level (+2/0) takes more than one electron at once, but there the charge +1 lies 0.07 eV higher, so near that a negative U isn't shown.", "At a charge of +2, its 4 nearest Mg (at first 2.78 Å away) move about 0.65 Å outwards. At a charge of 0, its 4 nearest Mg (at first 2.78 Å away) move by 0.2 to 0.5 Å inwards. At a charge of −1, with one unpaired electron and 45% of the atoms' spin on three Mg, its 4 nearest Mg (at first 2.78 Å away) move by 0.4 to 0.7 Å inwards.", "These energies put the crystal 18 meV per atom above its competing phases of other formulas, which is within the functional's error, so it is taken as level with them, which narrows the chemical potentials' range or fixes them.", "At a charge of +1 the defect can capture an electron from the conduction-band bottom, which frees 1.64 eV. The atoms then move, by 6.0 amu^½ Å in mass-weighted distance, and give 0.91 eV to phonons, so the emission peaks at 0.73 eV. Of that relaxation, 0.11 eV is the correction for the cell's size, mostly for the ions' polarisation beyond it. The motion and its forces are only those within the cell. By the forces that set off that motion, the phonons' mean energy is 18 meV, and so the Huang–Rhys factor is 51. That makes the band 0.30 eV wide at half its height in the cold, and 0.52 eV at 300 K. The two states' parabolas cross 0.15 eV up, which is the classical barrier to capture without light. Any error in HSE06's gap passes into these energies. This capture is at the level (+1/0), 1.56 eV above the valence-band top and 1.64 eV below the conduction-band bottom. That isn't among the levels above, since the state at a charge of +1 misses being stable by 0.07 eV where it comes nearest. In that state, with one unpaired electron and 54% of the atoms' spin on two Mg, three Te and one Se, its 4 nearest Mg (at first 2.78 Å away) move by up to 0.3 Å outwards and 0.1 Å inwards. Stiff modes rule the phonons' mean energy, so the Huang–Rhys factor is a lower bound. In our tests in GaN, this method's emission peaks were 0.15 to 0.9 eV too low.", "With the Fermi level at the valence-band top, the formation energy is 12.62 eV at a charge of −3 and 17.43 eV at −4. By these runs those charges are never stable, and in a larger cell the defect may not keep them.", "With the Fermi level less than 0.67 eV above the valence-band top its energy is below zero, so it would form until it had pushed the Fermi level back.", "HSE06 often makes so wide a gap too narrow, by a few tenths of an eV or, in the widest, by over 2 eV, so levels may lie further from one edge or both than is given, and one just inside the true gap may be missed. The edges' error also passes into the formation energies of charged states, and of those with a shallow or localised carrier."]}, "run_times": {"this_property": ["Our DFT code, r²SCAN single point, 2 runs (12 atoms): 9 s (3×3×3 k-mesh) and 24 s (5×5×5 k-mesh) on 4 vCPUs (AMD EPYC).", "Our DFT code, r²SCAN single point with band energies (12 atoms, 3×3×3 k-mesh, bands at 72 k-points): 13 s on 16 vCPUs (AMD EPYC).", "Our DFT code, r²SCAN single point with band energies (12 atoms, 3×3×3 k-mesh, bands at 13 k-points): 17 s on 4 vCPUs (AMD EPYC).", "Our DFT code, HSE06 single point with band energies (12 atoms, 20 k-points, bands at 2 k-points): 1.7 min on 16 vCPUs (AMD EPYC).", "Our DFT code, r²SCAN single point with band energies (12 atoms, 4×4×4 k-mesh, bands at 4 k-points): 24 s on 4 vCPUs (AMD EPYC).", "Our DFT code, r²SCAN DFPT Γ-point phonons, permittivity and Born charges with their ground state (12 atoms, 3×3×3 k-mesh, further k-points of its own for the field's response): 80 s on 16 vCPUs (AMD EPYC).", "pydefect, finite-size charge corrections, 27 runs: 2 to 3 s each on 4 vCPUs, summing to 62 s.", "Its runs, timed or not, include those on the perfect crystal, and any on an element, but not those behind its hull of competing phases."]}}